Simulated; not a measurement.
{"material": "amorphous SiO₂/largely crystalline HfO₂ with an oxide layer of 75% Ge and 25% Ti", "family": "dipole layers between amorphous silica and largely crystalline hafnia", "design": {"dopant": "Ge", "codopant": "Ti", "share": 25}, "added_cations_1e14_per_cm2": {"Ge": 5.44, "Ti": 1.81}, "method": "Learned potentials made this structure. NEP89 quenched the two films, and PET-MAD relaxed them, and then, with every mass set to 25 u, melted the middle of the stack at 5000 K, held it at 3200 K for 4.5 ps, cooled it to 1400 K in 9 ps and then to 100 K, and relaxed it. r²SCAN at 500 eV (PAW, Γ point, dipole correction) then relaxed it for up to 12 steps, towards 0.12 eV/Å. Atoms tagged 0 stayed where the potentials put them, and those tagged 2 moved as one body. The undoped stacks' and crystalline oxides' values were calculated beforehand in the DFT code, with the same PAW files. A threshold shift is the vacuum step of a blank, which is the same stack with a layer of HfO₂, less this stack's.", "check_against_measurements": "This method missed its check: for six elements, differences between mean shifts were 0.32 V off, where 0.25 was allowed and predicting no change gives 0.44. That supports a large change's direction, and not its size. The other quantities are unchecked. No measured shift was compared for Ge. Measured with Ti alone, in other stacks: about +0.25 V for 1 nm of its oxide (Maeng et al., Applied Physics Letters 96, 082905, 2010).", "limits": "There is no silicon channel, gate metal or fixed charge, and the layer was put at the interface by hand. The potentials have no explicit long-range electrostatics. PET-MAD's energies favour large dipoles more than r²SCAN's do, so it probably exaggerates differences between layers. The slab's free faces can set its gap. The melt's height is fixed by an assumed volume for each oxide, which the added thickness mostly repeats.", "note": "This is one small glass. Its step scatters from glass to glass by 0.6 to 1.2 V, depending on the layer, so only the mean of many is a prediction. A state's shares are as the DFT code divides it among the atoms, and another division would give other shares.", "zero_of_the_shifts": "The blank only adds HfO₂ to HfO₂, which should shift nothing, yet its vacuum step lies 0.26 ± 0.05 V from that of the stack with no layer, for an unknown cause. So the zero of these shifts is unsure by about that much, and those from the blank were mostly more negative than the measured ones. This layer's mean shift is negative from the blank and positive from the stack with no layer, so the calculation doesn't show which way it moves a threshold.", "threshold_shift_of_all_cells_V": {"mean": -0.03, "standard_error": 0.064, "cells": 124, "mean_from_the_stack_with_no_layer": 0.237}, "r2SCAN": {"vacuum_step_hafnia_less_silica_eV": -1.265, "slab_gap_eV": 3.28, "highest_filled_state_shares": {"O": 0.95, "Si": 0.0, "Hf": 0.05, "Ge": 0.01, "Ti": 0.0}, "lowest_empty_state_shares": {"O": 0.23, "Si": 0.01, "Hf": 0.05, "Ge": 0.0, "Ti": 0.7}, "threshold_shift_V": -0.353, "largest_force_left_eV_per_angstrom": 0.105, "dopants": {"Ge": {"effective_coordination_number": 4.09, "oxygen_bond_angstrom": 1.757, "share_of_its_oxygens_on_Si": 0.5, "share_of_its_oxygens_on_Hf": 0.38}, "Ti": {"effective_coordination_number": 4.06, "oxygen_bond_angstrom": 1.855, "share_of_its_oxygens_on_Si": 0.3, "share_of_its_oxygens_on_Hf": 0.5}}, "Si_O_Si_bridges": 38, "oxygens_on_one_Si": 20, "O_O_bonds": 0}, "structure_from_the_learned_potentials": {"cell_angstrom": [10.5, 10.5, 29.0], "elements": "O O O O O O Si Si O Si Si O Si Si O O O Si O O O O O Si O Si O O O O O O Si O O Si Si Si O Si O O O O Si O O O Si O O Si Si Si O Si O O O Si O Si O O O Si O O O Si O O O Hf O Hf O O Hf O O O O O Hf Hf O O O O O O Hf O Hf O O O O Hf O O O O O O Hf Hf Hf Hf O O Hf O O O Hf Hf O O O Hf O O O Hf Hf Hf O Hf O O O Hf Hf O O Hf O O O O O Hf Ge O O Ge O Ge Ge O O O O O O O O Ge O O O O Ge Ti O Ti", "tags": "010010110101110000001111100001100101110110010101000011100010001111111111211221122212122212112112111122211112121122222122212122222121121112112111111111111111111111111111", "positions_angstrom": [[6.141, 8.973, 7.318], [7.173, 6.229, 9.987], [9.391, 1.949, 9.078], [10.166, 5.298, 6.272], [0.724, 7.619, 9.875], [6.963, 2.756, 8.431], [8.347, 3.196, 9.131], [1.739, 0.778, 16.915], [1.742, 6.793, 5.5], [3.676, 9.771, 10.643], [8.683, 5.002, 6.878], [8.951, 0.511, 11.161], [7.594, 6.812, 11.462], [4.602, 2.192, 14.589], [5.403, 3.307, 6.473], [3.148, 7.397, 7.677], [1.824, 9.548, 8.001], [3.17, 6.574, 6.272], [3.683, 3.306, 8.451], [4.172, 9.455, 9.067], [5.016, 9.973, 11.532], [9.372, 2.8, 12.795], [10.221, 8.227, 15.809], [4.283, 3.045, 10.024], [1.015, 6.954, 12.451], [0.199, 6.823, 6.022], [8.494, 9.266, 6.594], [4.538, 7.1, 5.544], [6.724, 8.22, 5.023], [2.58, 0.504, 10.752], [3.071, 3.033, 11.1], [7.877, 6.436, 6.657], [0.592, 8.653, 8.588], [5.35, 4.155, 10.51], [10.077, 9.801, 9.072], [9.044, 0.424, 9.551], [0.704, 0.597, 13.877], [6.801, 1.31, 16.577], [7.638, 0.006, 8.832], [5.458, 6.882, 12.272], [4.378, 1.53, 13.13], [3.407, 5.007, 6.524], [8.854, 4.558, 8.452], [9.134, 7.178, 11.475], [5.357, 8.448, 5.961], [6.606, 8.053, 11.935], [4.016, 9.436, 6.303], [0.65, 2.438, 10.728], [8.147, 7.855, 5.812], [7.968, 3.675, 6.193], [6.979, 1.038, 6.485], [7.304, 10.127, 7.306], [1.988, 1.87, 11.438], [5.663, 5.614, 9.902], [3.249, 0.18, 16.909], [4.506, 4.257, 7.439], [0.11, 7.644, 7.424], [5.345, 5.358, 8.353], [8.116, 0.462, 16.222], [3.329, 9.028, 7.752], [9.567, 7.525, 5.044], [6.842, 2.643, 6.821], [8.31, 3.579, 10.685], [0.917, 10.265, 17.872], [2.969, 8.539, 11.466], [8.707, 1.298, 12.576], [5.177, 1.703, 10.306], [5.451, 3.541, 14.445], [4.742, 6.592, 10.821], [0.154, 6.722, 11.109], [1.127, 9.725, 13.179], [9.57, 0.544, 13.724], [10.415, 3.623, 23.975], [8.726, 9.181, 16.759], [6.446, 2.839, 19.781], [10.413, 10.313, 22.45], [5.164, 9.195, 22.163], [4.785, 6.389, 19.088], [4.765, 8.149, 20.131], [5.163, 6.473, 21.963], [5.164, 3.944, 22.153], [6.912, 3.624, 23.973], [5.386, 6.371, 15.965], [8.663, 9.198, 22.157], [1.855, 3.092, 19.673], [6.913, 5.062, 22.444], [10.416, 6.429, 23.915], [10.411, 1.18, 23.927], [10.231, 5.356, 20.295], [1.663, 9.194, 22.158], [0.091, 7.783, 20.029], [9.25, 4.12, 18.01], [1.663, 7.721, 23.547], [3.778, 10.16, 20.26], [5.159, 4.376, 19.245], [8.664, 3.948, 22.161], [4.472, 8.764, 15.347], [1.698, 4.639, 18.381], [8.111, 5.267, 15.488], [5.309, 1.171, 19.777], [5.171, 1.222, 21.966], [8.664, 6.476, 21.961], [3.41, 8.869, 23.977], [6.979, 10.449, 20.379], [3.128, 4.858, 20.353], [1.504, 7.512, 17.927], [6.286, 7.089, 17.762], [1.664, 2.474, 23.552], [8.673, 6.92, 19.932], [5.163, 7.722, 23.55], [7.37, 5.15, 20.314], [6.571, 5.092, 17.876], [10.416, 5.06, 22.444], [3.414, 6.427, 23.919], [1.668, 6.471, 21.961], [10.412, 8.871, 23.974], [3.413, 10.308, 22.449], [6.337, 4.506, 15.91], [6.913, 6.43, 23.918], [6.914, 8.872, 23.976], [8.665, 1.228, 21.966], [1.565, 6.226, 19.709], [1.665, 3.941, 22.157], [7.089, 2.84, 16.653], [3.415, 3.621, 23.974], [3.414, 5.059, 22.444], [8.663, 7.726, 23.546], [5.165, 2.476, 23.548], [3.416, 1.179, 23.918], [8.69, 3.431, 19.735], [1.66, 1.221, 21.969], [6.889, 8.608, 16.547], [0.042, 2.783, 20.241], [6.914, 10.314, 22.451], [2.627, 3.998, 16.608], [10.36, 10.395, 20.385], [4.385, 3.957, 17.39], [8.664, 2.475, 23.552], [2.787, 7.83, 20.112], [8.79, 9.228, 18.725], [6.918, 1.181, 23.926], [3.832, 2.492, 19.633], [4.321, 6.819, 13.38], [1.345, 9.219, 19.501], [8.683, 0.16, 19.748], [3.194, 2.595, 15.287], [8.587, 1.605, 18.873], [9.166, 5.367, 16.843], [5.952, 0.665, 17.854], [9.962, 3.567, 11.338], [2.005, 8.287, 12.908], [8.599, 6.81, 17.805], [0.167, 5.107, 10.945], [2.294, 7.855, 14.618], [5.517, 1.049, 15.48], [6.732, 5.793, 12.482], [1.757, 2.261, 17.636], [6.832, 7.749, 19.747], [0.301, 5.533, 16.198], [3.988, 7.074, 15.092], [4.826, 8.689, 18.153], [1.031, 0.767, 15.452], [1.528, 1.712, 13.003], [7.087, 1.287, 12.735], [5.556, 1.068, 11.916], [1.132, 7.177, 16.156], [2.836, 5.894, 15.862], [4.822, 9.836, 16.701]]}, "structure_after_r2SCAN": {"cell_angstrom": [10.5, 10.5, 29.0], "elements": "O O O O O O Si Si O Si Si O Si Si O O O Si O O O O O Si O Si O O O O O O Si O O Si Si Si O Si O O O O Si O O O Si O O Si Si Si O Si O O O Si O Si O O O Si O O O Si O O O Hf O Hf O O Hf O O O O O Hf Hf O O O O O O Hf O Hf O O O O Hf O O O O O O Hf Hf Hf Hf O O Hf O O O Hf Hf O O O Hf O O O Hf Hf Hf O Hf O O O Hf Hf O O Hf O O O O O Hf Ge O O Ge O Ge Ge O O O O O O O O Ge O O O O Ge Ti O Ti", "tags": "010010110101110000001111100001100101110110010101000011100010001111111111211221122212122212112112111122211112121122222122212122222121121112112111111111111111111111111111", "positions_angstrom": [[6.141, 8.973, 7.318], [7.24, 6.214, 9.95], [9.391, 1.949, 9.078], [10.166, 5.298, 6.272], [0.776, 7.626, 9.867], [6.963, 2.756, 8.431], [8.352, 3.196, 9.132], [2.004, 1.05, 16.815], [1.742, 6.793, 5.5], [3.694, 9.834, 10.617], [8.683, 5.002, 6.878], [9.018, 0.526, 11.165], [7.678, 6.873, 11.389], [4.802, 2.426, 14.533], [5.403, 3.307, 6.473], [3.148, 7.397, 7.677], [1.824, 9.548, 8.001], [3.17, 6.574, 6.272], [3.683, 3.306, 8.451], [4.172, 9.455, 9.067], [4.995, 10.037, 11.57], [9.419, 2.835, 12.783], [10.489, 8.508, 15.724], [4.322, 3.073, 10.015], [1.096, 7.021, 12.469], [0.199, 6.823, 6.022], [8.494, 9.266, 6.594], [4.538, 7.1, 5.544], [6.724, 8.22, 5.023], [2.609, 0.573, 10.686], [3.108, 3.093, 11.076], [7.877, 6.436, 6.657], [0.592, 8.653, 8.588], [5.392, 4.179, 10.51], [10.077, 9.801, 9.072], [9.05, 0.426, 9.552], [0.809, 0.686, 13.833], [7.066, 1.624, 16.496], [7.638, 0.006, 8.832], [5.55, 7.028, 12.18], [4.506, 1.693, 13.123], [3.407, 5.007, 6.524], [8.854, 4.558, 8.452], [9.214, 7.222, 11.459], [5.357, 8.448, 5.961], [6.701, 8.156, 11.747], [4.016, 9.436, 6.303], [0.674, 2.495, 10.668], [8.147, 7.855, 5.812], [7.968, 3.675, 6.193], [6.979, 1.038, 6.485], [7.304, 10.127, 7.306], [2.017, 1.937, 11.372], [5.716, 5.627, 9.886], [3.521, 0.465, 16.821], [4.506, 4.257, 7.439], [0.11, 7.644, 7.424], [5.345, 5.358, 8.353], [8.384, 0.792, 16.137], [3.329, 9.028, 7.752], [9.567, 7.525, 5.044], [6.842, 2.643, 6.821], [8.334, 3.595, 10.683], [1.204, 10.552, 17.799], [2.982, 8.585, 11.384], [8.777, 1.321, 12.577], [5.214, 1.727, 10.289], [5.646, 3.775, 14.356], [4.804, 6.64, 10.773], [0.234, 6.756, 11.131], [1.165, 9.818, 13.078], [9.667, 0.603, 13.732], [10.791, 3.986, 23.886], [8.986, 9.498, 16.622], [6.769, 3.208, 19.687], [10.789, 10.676, 22.361], [5.539, 9.558, 22.074], [5.125, 6.705, 19.018], [5.121, 8.484, 20.051], [5.539, 6.836, 21.874], [5.54, 4.306, 22.064], [7.287, 3.987, 23.884], [5.642, 6.683, 15.87], [9.039, 9.562, 22.068], [2.183, 3.381, 19.598], [7.289, 5.425, 22.355], [10.792, 6.792, 23.826], [10.787, 1.543, 23.838], [10.626, 5.659, 20.226], [2.038, 9.556, 22.069], [0.41, 8.086, 19.93], [9.526, 4.457, 17.944], [2.038, 8.084, 23.458], [4.183, 10.51, 20.187], [5.431, 4.682, 19.101], [9.04, 4.311, 22.072], [4.701, 9.052, 15.264], [2.021, 4.925, 18.301], [8.351, 5.554, 15.377], [5.668, 1.509, 19.694], [5.547, 1.585, 21.877], [9.039, 6.839, 21.872], [3.786, 9.232, 23.888], [7.349, 10.797, 20.288], [3.479, 5.186, 20.256], [1.818, 7.797, 17.848], [6.588, 7.39, 17.661], [2.039, 2.837, 23.463], [8.996, 7.215, 19.828], [5.538, 8.086, 23.461], [7.786, 5.501, 20.209], [6.844, 5.392, 17.745], [10.791, 5.423, 22.355], [3.79, 6.79, 23.83], [2.044, 6.834, 21.872], [10.787, 9.234, 23.885], [3.789, 10.671, 22.36], [6.559, 4.797, 15.778], [7.288, 6.793, 23.829], [7.29, 9.235, 23.887], [9.04, 1.591, 21.877], [1.925, 6.535, 19.607], [2.041, 4.304, 22.068], [7.33, 3.158, 16.546], [3.79, 3.984, 23.885], [3.79, 5.422, 22.355], [9.038, 8.089, 23.457], [5.541, 2.839, 23.459], [3.792, 1.542, 23.829], [9.033, 3.738, 19.669], [2.035, 1.584, 21.88], [7.151, 8.927, 16.437], [0.379, 3.083, 20.158], [7.289, 10.677, 22.362], [2.864, 4.285, 16.515], [10.698, 10.712, 20.287], [4.645, 4.277, 17.25], [9.04, 2.838, 23.464], [3.135, 8.172, 20.007], [9.112, 9.562, 18.578], [7.294, 1.544, 23.837], [4.173, 2.816, 19.509], [4.452, 7.069, 13.316], [1.649, 9.501, 19.405], [9.04, 0.481, 19.612], [3.396, 2.828, 15.229], [8.913, 1.941, 18.768], [9.405, 5.656, 16.735], [6.244, 0.974, 17.778], [9.99, 3.601, 11.323], [2.076, 8.391, 12.859], [8.866, 7.122, 17.684], [0.215, 5.14, 10.991], [2.492, 8.128, 14.56], [5.766, 1.321, 15.419], [6.804, 5.936, 12.468], [2.024, 2.535, 17.541], [7.173, 8.082, 19.645], [0.553, 5.81, 16.109], [4.217, 7.368, 15.028], [5.141, 8.996, 18.067], [1.242, 0.926, 15.375], [1.598, 1.796, 12.938], [7.156, 1.288, 12.712], [5.611, 1.118, 11.906], [1.378, 7.453, 16.09], [3.087, 6.179, 15.795], [5.099, 10.124, 16.612]]}, "run_times": ["melt and quench of 2 cells with the learned potential PET-MAD, 64 runs (168 atoms): 2,478 to 6,967 s each on 4 vCPUs (AMD EPYC, Intel Xeon).", "r²SCAN relaxation, 127 runs (168 atoms): 91 to 1,007 s each on 16 vCPUs (AMD EPYC, Intel Xeon).", "HSE06 single point, 4 runs (168 atoms): 656 to 1,028 s each on 16 vCPUs (AMD EPYC, Intel Xeon)."]}